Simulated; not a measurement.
{"series": "on β-Si₃N₄(0001) with 6.0 NH₂ and 6.0 NH per nm²: first MF₆ binds at N–H and loses F as HF; and in this step NH₃ replaces the grafted group's F with NH₂, releasing HF", "what_changes": "the central atom M", "about": "These values are gathered from the members' own records, and the series may have further members that aren't given here. A pair of members is compared in the methods that have both. The methods disagree on it if two put it in opposite orders, each by more than any stated margin, and it's otherwise too close to tell if one is within that margin. Signs are counted likewise. A percentage is null where the mean size is within the margin. Agreement between methods doesn't show that they're right.", "quantities": [{"quantity": "the barrier from the lowest earlier minimum on the surface to the saddle, in eV", "methods_and_checks": ["Plane-wave PAW DFT on slabs in the DFT code, with no zero-point terms. A learned potential proposed the structures, r²SCAN+rVV10 converged them, and any other method is a single point on those. This sort of step missed our check against measurements. Against 4 measured apparent activation energies, of silanes with silica's OH and of water with Al–CH₃, with zero-point terms added, r²SCAN+rVV10 was off by 0.27 eV on average (31% of their mean size), and too low in 2. On the same structures the error was 0.26 eV (30%) in HSE06-D3(BJ), 0.28 eV (33%) in rev-vdW-DF2, 0.48 eV (56%) in RPBE. Of 5 differences over 0.3 eV between those cases, r²SCAN+rVV10 had the right sign in 3, and was off by 0.45 eV (55%) on average. One reference was measured in supercritical CO₂, and one is our slope through two measured rates. No barrier of a metal precursor, or on a nitride, was checked. As a rough test of energies, one molecule's ligand exchanges in r²SCAN+rVV10 released this share of a whole cycle's measured heat, which includes the film's condensation: 72% for Al₂O₃. RPBE has no dispersion term, so can put a state that dispersion binds, as it does a large adsorbed molecule, far too high. The methods' agreement is therefore also counted without it."], "members": [{"member": "Mo", "note": "Its own record lists a doubt. Its saddle is very loose, or another motion's.", "r²SCAN+rVV10": 0.7, "HSE06-D3(BJ)": 0.68, "rev-vdW-DF2": 0.66, "RPBE": 0.79, "ωB97M-V": 0.78}, {"member": "W", "r²SCAN+rVV10": 0.79, "HSE06-D3(BJ)": 0.79, "rev-vdW-DF2": 0.74, "RPBE": 0.92, "ωB97M-V": 0.88}], "agreement": {"margin": 0.03, "all methods but RPBE": {"on_each_member's_sign": {"agree": 2, "disagree": 0}, "on_each_pair's_order": {"agree": 1, "disagree": 0}}, "all methods": {"on_each_member's_sign": {"agree": 2, "disagree": 0}, "on_each_pair's_order": {"agree": 1, "disagree": 0}}, "HSE06-D3(BJ) against r²SCAN+rVV10": {"on_each_member's_sign": {"agree": 2, "disagree": 0}, "on_each_pair's_order": {"agree": 1, "disagree": 0}, "mean_difference": -0.01, "mean_absolute_difference_as_percent_of_the_mean_size": 1.3, "mean_absolute_difference_in_changes_between_members_as_percent_of_their_mean_size": 22.2}, "rev-vdW-DF2 against r²SCAN+rVV10": {"on_each_member's_sign": {"agree": 2, "disagree": 0}, "on_each_pair's_order": {"agree": 1, "disagree": 0}, "mean_difference": -0.045, "mean_absolute_difference_as_percent_of_the_mean_size": 6.0, "mean_absolute_difference_in_changes_between_members_as_percent_of_their_mean_size": 11.1}, "ωB97M-V against r²SCAN+rVV10": {"on_each_member's_sign": {"agree": 2, "disagree": 0}, "on_each_pair's_order": {"agree": 1, "disagree": 0}, "mean_difference": 0.085, "mean_absolute_difference_as_percent_of_the_mean_size": 11.4, "mean_absolute_difference_in_changes_between_members_as_percent_of_their_mean_size": 11.1}, "RPBE against r²SCAN+rVV10": {"on_each_member's_sign": {"agree": 2, "disagree": 0}, "on_each_pair's_order": {"agree": 1, "disagree": 0}, "mean_difference": 0.11, "mean_absolute_difference_as_percent_of_the_mean_size": 14.8, "mean_absolute_difference_in_changes_between_members_as_percent_of_their_mean_size": 44.4}}}, {"quantity": "the largest rise on the whole way from the reactants to the products, any desorption included, in eV", "methods_and_checks": ["Plane-wave PAW DFT on slabs in the DFT code, with no zero-point terms. A learned potential proposed the structures, r²SCAN+rVV10 converged them, and any other method is a single point on those. This sort of step missed our check against measurements. Against 4 measured apparent activation energies, of silanes with silica's OH and of water with Al–CH₃, with zero-point terms added, r²SCAN+rVV10 was off by 0.27 eV on average (31% of their mean size), and too low in 2. On the same structures the error was 0.26 eV (30%) in HSE06-D3(BJ), 0.28 eV (33%) in rev-vdW-DF2, 0.48 eV (56%) in RPBE. Of 5 differences over 0.3 eV between those cases, r²SCAN+rVV10 had the right sign in 3, and was off by 0.45 eV (55%) on average. One reference was measured in supercritical CO₂, and one is our slope through two measured rates. No barrier of a metal precursor, or on a nitride, was checked. As a rough test of energies, one molecule's ligand exchanges in r²SCAN+rVV10 released this share of a whole cycle's measured heat, which includes the film's condensation: 72% for Al₂O₃. RPBE has no dispersion term, so can put a state that dispersion binds, as it does a large adsorbed molecule, far too high. The methods' agreement is therefore also counted without it."], "members": [{"member": "Mo", "note": "Its own record lists a doubt.", "r²SCAN+rVV10": 1.18, "HSE06-D3(BJ)": 0.99, "rev-vdW-DF2": 1.03, "RPBE": 0.83, "ωB97M-V": 1.11}, {"member": "W", "r²SCAN+rVV10": 1.18, "HSE06-D3(BJ)": 1.01, "rev-vdW-DF2": 1.03, "RPBE": 0.99, "ωB97M-V": 1.12}], "agreement": {"margin": 0.03, "all methods but RPBE": {"on_each_member's_sign": {"agree": 2, "disagree": 0}, "on_each_pair's_order": {"agree": 0, "disagree": 0, "too_close_to_tell": 1}}, "all methods": {"on_each_member's_sign": {"agree": 2, "disagree": 0}, "on_each_pair's_order": {"agree": 0, "disagree": 0, "too_close_to_tell": 1}}, "HSE06-D3(BJ) against r²SCAN+rVV10": {"on_each_member's_sign": {"agree": 2, "disagree": 0}, "on_each_pair's_order": {"agree": 0, "disagree": 0, "too_close_to_tell": 1}, "mean_difference": -0.18, "mean_absolute_difference_as_percent_of_the_mean_size": 15.3, "mean_absolute_difference_in_changes_between_members_as_percent_of_their_mean_size": null}, "rev-vdW-DF2 against r²SCAN+rVV10": {"on_each_member's_sign": {"agree": 2, "disagree": 0}, "on_each_pair's_order": {"agree": 0, "disagree": 0, "too_close_to_tell": 1}, "mean_difference": -0.15, "mean_absolute_difference_as_percent_of_the_mean_size": 12.7, "mean_absolute_difference_in_changes_between_members_as_percent_of_their_mean_size": null}, "ωB97M-V against r²SCAN+rVV10": {"on_each_member's_sign": {"agree": 2, "disagree": 0}, "on_each_pair's_order": {"agree": 0, "disagree": 0, "too_close_to_tell": 1}, "mean_difference": -0.065, "mean_absolute_difference_as_percent_of_the_mean_size": 5.5, "mean_absolute_difference_in_changes_between_members_as_percent_of_their_mean_size": null}, "RPBE against r²SCAN+rVV10": {"on_each_member's_sign": {"agree": 2, "disagree": 0}, "on_each_pair's_order": {"agree": 0, "disagree": 0, "too_close_to_tell": 1}, "mean_difference": -0.27, "mean_absolute_difference_as_percent_of_the_mean_size": 22.9, "mean_absolute_difference_in_changes_between_members_as_percent_of_their_mean_size": null}}}, {"quantity": "the saddle's energy from the gas, in eV", "methods_and_checks": ["Plane-wave PAW DFT on slabs in the DFT code, with no zero-point terms. A learned potential proposed the structures, r²SCAN+rVV10 converged them, and any other method is a single point on those. This sort of step missed our check against measurements. Against 4 measured apparent activation energies, of silanes with silica's OH and of water with Al–CH₃, with zero-point terms added, r²SCAN+rVV10 was off by 0.27 eV on average (31% of their mean size), and too low in 2. On the same structures the error was 0.26 eV (30%) in HSE06-D3(BJ), 0.28 eV (33%) in rev-vdW-DF2, 0.48 eV (56%) in RPBE. Of 5 differences over 0.3 eV between those cases, r²SCAN+rVV10 had the right sign in 3, and was off by 0.45 eV (55%) on average. One reference was measured in supercritical CO₂, and one is our slope through two measured rates. No barrier of a metal precursor, or on a nitride, was checked. As a rough test of energies, one molecule's ligand exchanges in r²SCAN+rVV10 released this share of a whole cycle's measured heat, which includes the film's condensation: 72% for Al₂O₃. RPBE has no dispersion term, so can put a state that dispersion binds, as it does a large adsorbed molecule, far too high. The methods' agreement is therefore also counted without it."], "members": [{"member": "Mo", "note": "Its own record lists a doubt. Its saddle is very loose, or another motion's.", "r²SCAN+rVV10": 0.16, "HSE06-D3(BJ)": 0.2, "rev-vdW-DF2": 0.23, "RPBE": 0.83, "ωB97M-V": 0.21}, {"member": "W", "r²SCAN+rVV10": 0.31, "HSE06-D3(BJ)": 0.37, "rev-vdW-DF2": 0.36, "RPBE": 0.99, "ωB97M-V": 0.39}], "agreement": {"margin": 0.03, "all methods but RPBE": {"on_each_member's_sign": {"agree": 2, "disagree": 0}, "on_each_pair's_order": {"agree": 1, "disagree": 0}}, "all methods": {"on_each_member's_sign": {"agree": 2, "disagree": 0}, "on_each_pair's_order": {"agree": 1, "disagree": 0}}, "HSE06-D3(BJ) against r²SCAN+rVV10": {"on_each_member's_sign": {"agree": 2, "disagree": 0}, "on_each_pair's_order": {"agree": 1, "disagree": 0}, "mean_difference": 0.05, "mean_absolute_difference_as_percent_of_the_mean_size": 21.3, "mean_absolute_difference_in_changes_between_members_as_percent_of_their_mean_size": 13.3}, "rev-vdW-DF2 against r²SCAN+rVV10": {"on_each_member's_sign": {"agree": 2, "disagree": 0}, "on_each_pair's_order": {"agree": 1, "disagree": 0}, "mean_difference": 0.06, "mean_absolute_difference_as_percent_of_the_mean_size": 25.5, "mean_absolute_difference_in_changes_between_members_as_percent_of_their_mean_size": 13.3}, "ωB97M-V against r²SCAN+rVV10": {"on_each_member's_sign": {"agree": 2, "disagree": 0}, "on_each_pair's_order": {"agree": 1, "disagree": 0}, "mean_difference": 0.065, "mean_absolute_difference_as_percent_of_the_mean_size": 27.7, "mean_absolute_difference_in_changes_between_members_as_percent_of_their_mean_size": 20.0}, "RPBE against r²SCAN+rVV10": {"on_each_member's_sign": {"agree": 2, "disagree": 0}, "on_each_pair's_order": {"agree": 1, "disagree": 0}, "mean_difference": 0.675, "mean_absolute_difference_as_percent_of_the_mean_size": 287.2, "mean_absolute_difference_in_changes_between_members_as_percent_of_their_mean_size": 6.7}}}, {"quantity": "the adsorption energy, in eV", "methods_and_checks": ["Plane-wave PAW DFT on slabs in the DFT code, with no zero-point terms. A learned potential proposed the structures, r²SCAN+rVV10 converged them, and any other method is a single point on those. This sort of step missed our check against measurements. Against 4 measured apparent activation energies, of silanes with silica's OH and of water with Al–CH₃, with zero-point terms added, r²SCAN+rVV10 was off by 0.27 eV on average (31% of their mean size), and too low in 2. On the same structures the error was 0.26 eV (30%) in HSE06-D3(BJ), 0.28 eV (33%) in rev-vdW-DF2, 0.48 eV (56%) in RPBE. Of 5 differences over 0.3 eV between those cases, r²SCAN+rVV10 had the right sign in 3, and was off by 0.45 eV (55%) on average. One reference was measured in supercritical CO₂, and one is our slope through two measured rates. No barrier of a metal precursor, or on a nitride, was checked. As a rough test of energies, one molecule's ligand exchanges in r²SCAN+rVV10 released this share of a whole cycle's measured heat, which includes the film's condensation: 72% for Al₂O₃. RPBE has no dispersion term, so can put a state that dispersion binds, as it does a large adsorbed molecule, far too high. The methods' agreement is therefore also counted without it."], "members": [{"member": "Mo", "note": "Its own record lists a doubt.", "r²SCAN+rVV10": -0.54, "HSE06-D3(BJ)": -0.49, "rev-vdW-DF2": -0.43, "RPBE": 0.04, "ωB97M-V": -0.56}, {"member": "W", "r²SCAN+rVV10": -0.48, "HSE06-D3(BJ)": -0.43, "rev-vdW-DF2": -0.38, "RPBE": 0.07, "ωB97M-V": -0.49}], "agreement": {"margin": 0.03, "all methods but RPBE": {"on_each_member's_sign": {"agree": 2, "disagree": 0}, "on_each_pair's_order": {"agree": 1, "disagree": 0}}, "all methods": {"on_each_member's_sign": {"agree": 0, "disagree": 2}, "on_each_pair's_order": {"agree": 0, "disagree": 0, "too_close_to_tell": 1}}, "HSE06-D3(BJ) against r²SCAN+rVV10": {"on_each_member's_sign": {"agree": 2, "disagree": 0}, "on_each_pair's_order": {"agree": 1, "disagree": 0}, "mean_difference": 0.05, "mean_absolute_difference_as_percent_of_the_mean_size": 9.8, "mean_absolute_difference_in_changes_between_members_as_percent_of_their_mean_size": 0.0}, "rev-vdW-DF2 against r²SCAN+rVV10": {"on_each_member's_sign": {"agree": 2, "disagree": 0}, "on_each_pair's_order": {"agree": 1, "disagree": 0}, "mean_difference": 0.105, "mean_absolute_difference_as_percent_of_the_mean_size": 20.6, "mean_absolute_difference_in_changes_between_members_as_percent_of_their_mean_size": 16.7}, "ωB97M-V against r²SCAN+rVV10": {"on_each_member's_sign": {"agree": 2, "disagree": 0}, "on_each_pair's_order": {"agree": 1, "disagree": 0}, "mean_difference": -0.015, "mean_absolute_difference_as_percent_of_the_mean_size": 2.9, "mean_absolute_difference_in_changes_between_members_as_percent_of_their_mean_size": 16.7}, "RPBE against r²SCAN+rVV10": {"on_each_member's_sign": {"agree": 0, "disagree": 2}, "on_each_pair's_order": {"agree": 0, "disagree": 0, "too_close_to_tell": 1}, "mean_difference": 0.565, "mean_absolute_difference_as_percent_of_the_mean_size": 110.8, "mean_absolute_difference_in_changes_between_members_as_percent_of_their_mean_size": 50.0}}}, {"quantity": "the reaction energy, in eV", "methods_and_checks": ["Plane-wave PAW DFT on slabs in the DFT code, with no zero-point terms. A learned potential proposed the structures, r²SCAN+rVV10 converged them, and any other method is a single point on those. This sort of step missed our check against measurements. Against 4 measured apparent activation energies, of silanes with silica's OH and of water with Al–CH₃, with zero-point terms added, r²SCAN+rVV10 was off by 0.27 eV on average (31% of their mean size), and too low in 2. On the same structures the error was 0.26 eV (30%) in HSE06-D3(BJ), 0.28 eV (33%) in rev-vdW-DF2, 0.48 eV (56%) in RPBE. Of 5 differences over 0.3 eV between those cases, r²SCAN+rVV10 had the right sign in 3, and was off by 0.45 eV (55%) on average. One reference was measured in supercritical CO₂, and one is our slope through two measured rates. No barrier of a metal precursor, or on a nitride, was checked. As a rough test of energies, one molecule's ligand exchanges in r²SCAN+rVV10 released this share of a whole cycle's measured heat, which includes the film's condensation: 72% for Al₂O₃. RPBE has no dispersion term, so can put a state that dispersion binds, as it does a large adsorbed molecule, far too high. The methods' agreement is therefore also counted without it."], "members": [{"member": "Mo", "note": "Its own record lists a doubt. In RPBE another of its products lies lower.", "r²SCAN+rVV10": 0.54, "HSE06-D3(BJ)": 0.46, "rev-vdW-DF2": 0.55, "RPBE": 0.88, "ωB97M-V": 0.41}, {"member": "W", "note": "In RPBE another of its products lies lower.", "r²SCAN+rVV10": 0.64, "HSE06-D3(BJ)": 0.57, "rev-vdW-DF2": 0.64, "RPBE": 0.95, "ωB97M-V": 0.53}], "agreement": {"margin": 0.03, "all methods but RPBE": {"on_each_member's_sign": {"agree": 2, "disagree": 0}, "on_each_pair's_order": {"agree": 1, "disagree": 0}}, "all methods": {"on_each_member's_sign": {"agree": 2, "disagree": 0}, "on_each_pair's_order": {"agree": 1, "disagree": 0}}, "HSE06-D3(BJ) against r²SCAN+rVV10": {"on_each_member's_sign": {"agree": 2, "disagree": 0}, "on_each_pair's_order": {"agree": 1, "disagree": 0}, "mean_difference": -0.075, "mean_absolute_difference_as_percent_of_the_mean_size": 12.7, "mean_absolute_difference_in_changes_between_members_as_percent_of_their_mean_size": 10.0}, "rev-vdW-DF2 against r²SCAN+rVV10": {"on_each_member's_sign": {"agree": 2, "disagree": 0}, "on_each_pair's_order": {"agree": 1, "disagree": 0}, "mean_difference": 0.005, "mean_absolute_difference_as_percent_of_the_mean_size": 0.8, "mean_absolute_difference_in_changes_between_members_as_percent_of_their_mean_size": 10.0}, "ωB97M-V against r²SCAN+rVV10": {"on_each_member's_sign": {"agree": 2, "disagree": 0}, "on_each_pair's_order": {"agree": 1, "disagree": 0}, "mean_difference": -0.12, "mean_absolute_difference_as_percent_of_the_mean_size": 20.3, "mean_absolute_difference_in_changes_between_members_as_percent_of_their_mean_size": 20.0}, "RPBE against r²SCAN+rVV10": {"on_each_member's_sign": {"agree": 2, "disagree": 0}, "on_each_pair's_order": {"agree": 1, "disagree": 0}, "mean_difference": 0.325, "mean_absolute_difference_as_percent_of_the_mean_size": 55.1, "mean_absolute_difference_in_changes_between_members_as_percent_of_their_mean_size": 30.0}}}]}